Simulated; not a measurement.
{"formula": "Li6USe6", "space_group": "R-3m", "property": "spin–orbit splittings at the band edges", "method": {"name": "r²SCAN with spin–orbit coupling", "program": "dft", "known_error": "In our tests on 11 semiconductors with no atom heavier than tellurium, r²SCAN's split-off energies were typically 5% under the measured ones (in Carrier and Wei, arXiv:cond-mat/0403409), while its gaps are usually too narrow, and its spin splittings have had only one test against measurement (Sakano et al., arXiv:1205.3005)."}, "notes": ["The bands, and so the gap, were made self-consistent with spin–orbit coupling, with no atom moved.", "The crystal has an inversion, which with time reversal keeps every level twofold, so no band's spins are split.", "Coordinates of k are in the reciprocal axes of the conventional cell.", "The remaining notes are on the crystal's structure and ground state.", "With spin–orbit coupling a gap in r²SCAN+rVV10 is usually too narrow, so it needn't be nearer the real one than the gap without."], "caution": "The crystal's structure or ground state is in some doubt; see the notes after the results.", "values": {"r²SCAN_gap_without_the_coupling_eV": 0.58, "r²SCAN_gap_with_the_coupling_eV": 0.42, "valence_top_at": "Γ", "conduction_bottom_at": "Γ", "valence_spin_splitting_meV": 0, "valence_spin_splitting_coefficient_α_eV_Å": 0, "conduction_spin_splitting_meV": 0, "conduction_spin_splitting_coefficient_α_eV_Å": 0}, "structure": {"cell": {"a": 10.727, "c": 9.736}, "sites": [["Li", "18f", 0.3402, 0, 0], ["U", "3a", 0, 0, 0], ["Se", "18h", 0.1196, 0.8804, 0.1562]], "relaxed_in": "r²SCAN+rVV10", "starting_structure": "a calculated one, made by putting other elements into a structure from the Materials Project or the Crystallography Open Database and relaxing it with the learned potential PET-OMat"}, "ground_state": {"method": "r²SCAN+rVV10", "program": "dft", "energy_above_hull_meV_per_atom": 93, "magnetic_order": "none"}, "notes_on_the_results": {"notes": ["Without the coupling, the conduction edge at the zone-boundary point k = (0, 1, 0.5) has three levels within 523 meV. With it, the second pair of levels there lies 548 meV higher than the first, and the third 674 meV higher. The closest fit to one threefold level has a split-off energy of 306 meV. That doesn't count as a value, since they may be unrelated f levels of U.", "Without the coupling, the valence edge isn't a threefold level that lies clear of the other bands, so it gets no split-off energy.", "The remaining notes are on the crystal's structure and ground state.", "At its size, the gap in r²SCAN+rVV10 is typically 20 to 40% too narrow, by our tests, and can be under half the real one."]}, "run_times": {"this_property": ["r²SCAN single point, 2 runs (13 atoms): 19 s (54 k-points) and 22 s (144 k-points) on 4 vCPUs (Intel Xeon).", "r²SCAN single point with band energies (13 atoms, 100 k-points, bands at 63 k-points): 12 s on 16 vCPUs (Intel Xeon).", "r²SCAN single point with band energies (13 atoms, 100 k-points, bands at 13 k-points): 30 s on 4 vCPUs (Intel Xeon).", "r²SCAN+SOC single point with band energies (13 atoms, 54 k-points, with a search for the band edges over many further k-points): 12 s on 16 vCPUs (Intel Xeon).", "Together these used 11 vCPU-minutes."]}}